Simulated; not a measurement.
{"formula": "Sr2CaTeO6", "space_group": "Fm-3m", "property": "Bader charges", "method": {"name": "r²SCAN, with Bader's analysis of the density", "program": "our DFT code", "known_error": "In our tests on over 100 crystals, our DFT code's and VASP's mean charges of an element differed by 0.01 e in the median, and by about 0.3 e at most, in perchlorates, where our DFT code's match a calculation with all the electrons."}, "notes": ["A Bader charge is not an oxidation state: in a salt it's usually smaller, and in an alloy it also counts how the atoms share the space.", "Our own script averages the atoms' charges, and gives any maximum of the density on a bond between two like atoms of a non-metal or metalloid to those atoms.", "The values leave out spin–orbit coupling.", "The remaining notes are on the crystal's structure and ground state.", "The gap in r²SCAN is typically 20 to 30% too narrow, by our tests."], "values": {"mean_charges_e": {"Sr": 1.66, "Ca": 1.57, "Te": 3.48, "O": -1.39}, "mean_basin_volumes_Å3": {"Sr": 17.7, "Ca": 10.3, "Te": 8.0, "O": 14.5}}, "structure": {"cell": {"a": 8.251}, "sites": [["Sr", "8c", 0.25, 0.25, 0.25], ["Ca", "4a", 0, 0, 0], ["Te", "4b", 0.5, 0.5, 0.5], ["O", "24e", 0.2684, 0, 0]], "relaxed_in": "r²SCAN", "starting_structure": "a calculated one from the Open Quantum Materials Database"}, "ground_state": {"method": "r²SCAN", "program": "our DFT code", "energy_above_hull_meV_per_atom": 45, "magnetic_order": "none"}, "notes_on_the_results": {"notes": ["The remaining notes are on the crystal's structure and ground state.", "The crystal lies 45 meV per atom above another structure of this formula, a measured one (COD 1536761) in space group P2_1/c."]}, "run_times": {"this_property": ["Our DFT code, r²SCAN single point with Bader charges (10 atoms, 7×7×7 k-mesh): 11 s on 4 vCPUs (AMD EPYC)."]}}